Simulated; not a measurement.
{"formula": "SrPb3S4", "space_group": "Cmmm", "property": "refractive index and optical absorption", "method": {"name": "r²SCAN+rVV10 by independent particles, moved to HSE06's gap, without excitons, local fields, phonons or spin–orbit coupling", "program": "dft", "known_error": "In our test on PbTe, whose gap spin–orbit coupling nearly closes, this method falsely made it a solar cell of 28% efficiency."}, "notes": ["If p, d or f levels of Pb form a band edge, spin–orbit coupling mixes them, which can shrink the spread between polarisations.", "The onsets share the error of HSE06's gap. In our tests on 56 compounds of Tl, Pb or Bi, HSE06 without spin–orbit coupling missed the measured gap by 0.5 eV on average, and was usually too wide.", "The remaining notes are on the crystal's structure and ground state.", "The ground state's two gaps alone don't show whether spin–orbit coupling has inverted the bands.", "Without spin–orbit coupling, the gap in r²SCAN+rVV10 of a compound of Pb, Bi or Po can be far wider than the real one, as it is in PbTe and Bi₂Te₃.", "With spin–orbit coupling a gap in r²SCAN+rVV10 is usually too narrow, unless the bands are inverted, so it needn't be nearer the real one than the gap without."], "caution": "Some of these results are doubtful; see the notes after them.", "values": {"refractive_index_at_long_wavelengths": 3.14, "electronic_permittivity": 9.88, "refractive_index_at_589_nm": 3.7, "refractive_index_at_589_nm_by_polarisation": {"along a": 3.71, "along b": 3.68, "along c": 3.72}, "birefringence_at_long_wavelengths": 0.024, "birefringence_at_589_nm": 0.041, "abbe_number": null, "onset_of_direct_absorption_at_1_per_μm_eV": 1.45, "onset_above_band_gap_eV": 0.26, "onset_of_direct_absorption_at_10_per_μm_eV": 2.35, "direct_absorption_at_589_nm_per_μm": 6.2, "efficiency_of_an_ideal_solar_cell_0.5_μm_thick_by_direct_absorption_percent": 26.9}, "structure": {"cell": {"a": 8.443, "b": 11.929, "c": 4.216}, "sites": [["Sr", "2a", 0, 0, 0], ["Pb", "2b", 0.5, 0, 0], ["Pb", "4f", 0.25, 0.25, 0.5], ["S", "4h", 0.2486, 0, 0.5], ["S", "4i", 0, 0.2493, 0]], "relaxed_in": "r²SCAN+rVV10", "starting_structure": "a calculated one from the Alexandria database"}, "ground_state": {"method": "r²SCAN+rVV10", "program": "dft", "energy_above_hull_meV_per_atom": 10, "magnetic_order": "none"}, "notes_on_the_results": {"notes": ["Spin–orbit coupling takes much of HSE06's gap, so this spectrum, which lacks it, may be far from the real one.", "Every transition is moved up by 0.22 eV, which makes the least direct gap 1.20 eV, as in HSE06. That is also its band gap, to within 0.02 eV.", "The transition across r²SCAN+rVV10's least direct gap, at Γ, is allowed: its Kane energy 2|p|²/m is 1.47 eV, as a mean over polarisations (4.4 along a, 0.00 along b and 0.00 along c).", "Some polarisation reaches 1 per μm at 1.32 eV, and at 1.59 eV all of them do, a spread of 0.27 eV. By axis, it is first reached at 1.32 eV along a, 1.59 eV along b and 1.33 eV along c.", "Up to 8 eV, the mean ε₂, smoothed by 0.1 eV, has a peak of 17 at 3.8 eV.", "Light of 589 nm lies above the direct gap, so the index there is the real part of a complex one, which we haven't tested and which can change fast with the wavelength. The mean index rises by 0.3648 from 656 to 486 nm, for an Abbe number of 7.4, which doesn't count, since the crystal absorbs at or near those wavelengths.", "Sunlight (AM1.5G) offers 40.5 mA/cm² above the band gap of 1.19 eV, of which a film 500 nm thick on a mirror, with no reflection at its front, absorbs 32.8. With only the radiative loss of a perfect absorber with that gap, a film's efficiency would be 26.9%.", "Spin–orbit coupling, which is left out, narrows the least direct gap by 0.68 eV, and may move the onsets by as much. The absorption at 589 nm could then be much stronger. A solar cell's efficiency could be far from this one."]}, "run_times": {"this_property": ["HSE06 single point with band energies (8 atoms, 105 k-points, bands at 4 k-points): 26 s on 16 vCPUs (Intel Xeon).", "r²SCAN+rVV10 single point with independent-particle optics (8 atoms, 144 k-points, 72-point k-mesh for the optics, 82 bands, k·p interpolation between the k-points): 25 s on 4 vCPUs (AMD EPYC).", "r²SCAN+rVV10 single point with independent-particle optics (8 atoms, 144 k-points, 1 k-point for the optics, 18 empty bands): 10 s on 4 vCPUs (AMD EPYC).", "Together these used 9.3 vCPU-minutes."]}}